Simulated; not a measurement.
{"formula": "SiS2", "space_group": "Ibam", "property": "relaxed structure and ground state", "method": {"name": "LAK", "program": "VASP 6.6.1", "in_general": "The crystal is relaxed with density functional theory in VASP, a plane-wave PAW code, using LAK, a meta-GGA functional, with spin. DFT starts from a learned potential's guess (PET-MAD or PET-OMat) where that lies near the starting structure, and from the starting structure too where the guess goes far. A few collinear magnetic orders are tried wherever a moment survives, and the relaxation keeps the starting symmetry unless such an order lowers it. All this is at 0 K, for perfectly ordered crystals, without zero-point energy, spin–orbit coupling, a Hubbard U or long-range dispersion forces. VASP gives the energies, forces and stresses, and our own optimiser moves the atoms and the cell, with the stress corrected for the finite cutoff."}, "values": {"volume_Å3_per_atom": 25.21, "density_g_per_cm3": 2.02, "formation_energy_eV_per_atom": -0.757, "band_gap_eV": 3.35, "least_direct_gap_eV": 3.69, "magnetic_order": "none"}, "structure": {"cell": {"a": 5.58, "b": 9.775, "c": 5.546}, "sites": [["Si", "4a", 0, 0, 0.25], ["S", "8j", 0.2069, 0.116, 0]], "relaxed_in": "LAK", "starting_structure": "a measured one from the Crystallography Open Database", "before_relaxation": {"space_group": "Ibam", "cell": {"a": 5.6, "b": 9.55, "c": 5.53}, "sites": [["Si", "4a", 0, 0, 0.25], ["S", "8j", 0.208, 0.119, 0]]}}, "measured": ["Measured at an unlisted temperature: a = 5.600 Å, b = 9.550 Å and c = 5.530 Å (Zintl and Loosen, Zeitschrift für Physikalische Chemie, 1935; COD 1010272). Cells that old were often given in kX units, and so may be 0.2% too short. The relaxed volume is 2.3% larger. In the measured cell, the relaxed fractional coordinates put every atom within 0.03 Å of its measured place."], "notes_on_the_results": {"notes": ["Relaxed SiS₂: space group Ibam, 6 atoms in the primitive cell, 25.21 Å³ per atom, 2.02 g/cm³", "Neighbours: Si has 4 S at 2.13 Å [SiS₄ tetrahedron, angles 99 to 116°]. S has 2 Si at 2.13 Å (81° apart). The shortest Si–Si distance is 2.77 Å.", "The strongest bonds, judged by their lengths, form chains, and the shortest contact between those is S–S at 3.83 Å.", "Formation energy: −0.757 eV per atom, from Si (space group Fd-3m) and orthorhombic S₈ (space group Fddd).", "Magnetism: no moments survive from a start with parallel spins.", "Band gap (LAK): 3.35 eV, indirect, from a point near k = (0.54, 0, 0) to a point near k = (0, 1, 0.2). The least direct gap is 3.69 eV, at the zone-boundary point k = (0, 1, 0). Here k is in the reciprocal axes of the conventional cell."]}, "run_times": {"this_calculation": ["VASP, LAK single point (6 atoms, 32 k-points, spin-polarised, light settings): 37 s on 4 vCPUs (Intel Xeon).", "The learned potential PET-OMat, finite-difference Hessian to precondition DFT's relaxation, 2 runs (6 atoms): 8 to 12 s each on 4 vCPUs (AMD EPYC).", "VASP, LAK relaxation, 2 runs (6 atoms): 2.8 min (32 k-points, 5 steps) and 3.5 min (128 k-points, 3 steps) on 4 vCPUs (Intel Xeon).", "VASP, LAK single point with band energies (6 atoms, 72 k-points, bands at 109 k-points): 4.4 min on 4 vCPUs (Intel Xeon).", "Together these used 46 vCPU-minutes."]}}